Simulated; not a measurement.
{"formula": "SrBi6O4(PO4)4", "space_group": "P-1", "property": "point defect", "of": {"defect": "Bi vacancy", "site": ["Bi", "2i", 0.3322, 0.1262, 0.5102]}, "method": {"name": "r²SCAN supercell at one k-point, searched from several starting structures in PBEsol, corrected for its size, and set against HSE06's band edges", "program": "VASP 6.6.1, with our DFT code for the band edges and the permittivity, and pydefect 0.10.1 for the correction", "known_error": "This sort of defect wasn't checked systematically, but donors' levels deeper than 0.1 eV were 0.4 eV from measured ones on average, and anion vacancies' 0.6 eV; formation energies were 0.5 eV off for Schottky and Frenkel pairs, nearly all in halides, and a like calculation of neutral oxygen vacancies was 0.8 eV off."}, "notes": ["At a charge of −1 or above, the vacancy's holes can bond the anions around it in many ways. So further starting structures brought those anions together, or moved one towards the empty site. The most promising new structures, if any, were also relaxed in r²SCAN, and count where it finds them clearly lower. A still lower one isn't ruled out.", "The remaining notes are on the crystal's structure and ground state.", "With spin–orbit coupling a gap in r²SCAN is usually too narrow, so it needn't be nearer the real one than the gap without."], "caution": "Some of these results are doubtful; see the notes after them.", "values": {"host_band_gap_eV": 4.93, "stable_charges": [2, 1, -3], "further_charges_may_be_stable": true, "transition_levels": [{"charges": "+2/+1", "above_valence_band_eV": 0.57, "below_conduction_band_eV": 4.37}, {"charges": "+1/-3", "above_valence_band_eV": 1.4, "below_conduction_band_eV": 3.53}], "formation_energy_with_fermi_level_at_valence_band_top_eV": {"+2": 2.63, "+1": 3.2, "0": 5.14, "-1": 6.93, "-3": 8.81}, "formation_energy_with_fermi_level_in_mid_gap_eV": 1.41, "growth_for_these_energies": {"favours_the_defect": "most", "chemical_potentials_from_elements_at_0_K_eV": {"Bi": -2.0}, "in_equilibrium_with": ["O₂ gas at 1000 K and 1 bar", "solid BiPO₄ from the Materials Project", "solid Sr₃(PO₄)₂ from the Materials Project"]}, "opposite_growth": {"chemical_potentials_from_elements_at_0_K_eV": {"Bi": 0.0}, "in_equilibrium_with": ["elemental Bi"], "adds_to_formation_energy_eV": 2.0}, "unpaired_electrons": {"+2": 1, "+1": 2, "-3": 0}}, "structure": {"cell": {"a": 6.979, "b": 7.625, "c": 9.215, "alpha": 107.25, "beta": 93.22, "gamma": 112.18}, "sites": [["Sr", "1a", 0, 0, 0], ["Bi", "2i", 0.1941, 0.6954, 0.6731], ["Bi", "2i", 0.3322, 0.1262, 0.5102], ["Bi", "2i", 0.4352, 0.7892, 0.0837], ["P", "2i", 0.0475, 0.2684, 0.7581], ["P", "2i", 0.3456, 0.3982, 0.2576], ["O", "2i", 0.0477, 0.7891, 0.4142], ["O", "2i", 0.1228, 0.8269, 0.1556], ["O", "2i", 0.1288, 0.261, 0.2782], ["O", "2i", 0.1493, 0.5005, 0.8333], ["O", "2i", 0.2123, 0.1779, 0.76], ["O", "2i", 0.3226, 0.9057, 0.9011], ["O", "2i", 0.353, 0.3261, 0.0844], ["O", "2i", 0.3737, 0.6196, 0.314], ["O", "2i", 0.4449, 0.9702, 0.6343], ["O", "2i", 0.4805, 0.6218, 0.6457]], "relaxed_in": "r²SCAN", "starting_structure": "a measured one from the Crystallography Open Database"}, "ground_state": {"method": "r²SCAN", "program": "our DFT code", "energy_above_hull_meV_per_atom": 0, "magnetic_order": "none"}, "notes_on_the_results": {"notes": ["Charges from +3 to −3 were calculated, in a supercell of 93 atoms whose images lie 10.1 Å apart. There, at one mean-value k-point, away from Γ, VASP relaxed 68 defect structures with PBEsol, and then, with r²SCAN, the best at each charge that the defect held. A relaxation stops, often at its first step in the second functional, once it is predicted to gain under 4 meV more in the first or 8 meV in the second, and that gain is counted. One that runs out of steps may have up to 50 meV left. The size correction (after Kumagai and Oba) uses a static permittivity of 17 to 58 by axis. Of three sites it is on the one that is lowest at a charge of −3, by 0.24 and 0.91 eV in PBEsol. Its other charges were started only there, and on another site its levels may differ.", "Aligned by the mean electrostatic potential, HSE06's valence-band top lies 0.61 eV below r²SCAN's, and its conduction-band bottom 0.21 eV above r²SCAN's, whose gap is 4.11 eV with the supercell's settings. These values leave out spin–orbit coupling, which narrows the ground state's gap by 0.55 eV. Unless it is said below, a deep level stays put while those edges move, so its depth changes by that edge's shift.", "The level (+1/−3) takes more than one electron at once (negative U), and there the charge 0 lies 0.53 eV higher, −1 lies 0.92 eV higher and −2 lies 0.02 eV higher with its hole self-trapped (and its self-interaction taken out).", "At a charge of −3, its 5 nearest O (at first 2.18 to 2.47 Å away) move by 0.1 to 0.3 Å outwards. At a charge of +1, with two unpaired electrons and 95% of the atoms' spin on two O, one O atom nearby moves 1.2 Å towards the site, and then has 1 O at 1.23 Å, while one other O atom moves 0.8 Å towards the site. At a charge of +2, with one unpaired electron and 92% of the atoms' spin on three O, one O atom nearby moves 2.3 Å, into the empty site, and then has 1 O at 1.20 Å, while one other O atom moves 1.4 Å towards the site.", "The following capture's numbers are only for information, and aren't settled, since one of its two states is never stable. At a charge of −2 the defect can capture an electron from the conduction-band bottom, which frees 3.56 eV. The atoms then move, by 6.0 amu^½ Å in mass-weighted distance, and give 1.63 eV to phonons, so the emission peaks at 1.93 eV. Of that relaxation, 0.39 eV is the correction for the cell's size, mostly for the ions' polarisation beyond it. The motion and its forces are only those within the cell. By the forces that set off that motion, the phonons' mean energy is 64 meV, and so the Huang–Rhys factor is 26. That makes the band 0.76 eV wide at half its height in the cold, and 0.83 eV at 300 K. The two states' parabolas cross 0.57 eV up, which is the classical barrier to capture without light. Any error in HSE06's gap passes into these energies. This capture is at the level (−2/−3), 1.38 eV above the valence-band top and 3.56 eV below the conduction-band bottom. That isn't among the levels above, since the state at a charge of −2 misses being stable by 0.02 eV where it comes nearest. In that state the hole traps itself. It is shared by two O, which close from 2.48 to 2.29 Å and hold 61% and 31% of its orbital.", "These further numbers aren't settled. A state at a charge of +3 isn't counted, since this method can't put a further, loosely held hole on the same footing as the trapped first one. If it is counted, then by r²SCAN's own states, at +3, +2, +1, 0, −1, −2 and −3, without the trapped one, (+3/+2) lies 0.15 eV above the valence-band top.", "With the Fermi level at the valence-band top, the formation energy is 7.43 eV at a charge of −2. By these runs that charge is never stable.", "O₂ is taken as no richer than at 1000 K and 1 bar, and all else is at 0 K. With the Fermi level less than 2.00 eV below the conduction-band bottom its energy is below zero, so it would form until it had pushed the Fermi level back.", "The level (+2/+1) lies inside r²SCAN's own valence band, and would leave the gap if it moved with that edge to HSE06's. By this method, the last hole at a charge of +2 is bound hardly more deeply, if at all, than one that traps itself in the perfect crystal, which gains 0.52 eV with its self-interaction avoided. So it may belong or pass to the host, and that charge may not be stable. Each charge's spin was chosen at a k-point that splits degenerate levels, and in PBEsol unless another came close there, so a higher one may be the true one. Only the nearest neighbours are listed, so longer bonds may be left out. In such a compound of Bi, HSE06's gap may be too wide as well as too narrow, and the levels' depths err with it. The edges' error also passes into the formation energies of charged states, and of those with a shallow or localised carrier.", "The remaining notes are on the crystal's structure and ground state.", "Without spin–orbit coupling, a wide gap in r²SCAN of an oxide of Bi is typically within about 10% of the measured edge of absorption."]}, "run_times": {"this_property": ["Our DFT code, r²SCAN single point (31 atoms, 24 k-points): 7 s on 16 vCPUs (AMD EPYC).", "Our DFT code, HSE06 single point with band energies (31 atoms, 18 k-points, bands at 4 k-points): 3.6 min on 16 vCPUs (AMD EPYC).", "Our DFT code, r²SCAN single point with band energies (31 atoms, 60 k-points, bands at 4 k-points): 19 s on 16 vCPUs (AMD EPYC).", "Our DFT code, r²SCAN DFPT Γ-point phonons, permittivity and Born charges with their ground state (31 atoms, 24 k-points, further k-points of its own for the field's response): 2.0 min on 16 vCPUs (AMD EPYC).", "pydefect, finite-size charge corrections, 85 runs: 2 to 6 s each on 4 vCPUs, summing to 4.3 min.", "Its runs, timed or not, include those on the perfect crystal, and any on an element, but not those behind its hull of competing phases."]}}